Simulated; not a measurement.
{"fragment": "SiH2CH3", "formula": "SiCH5", "covered_by": "(Cp)*, 6 in the cell, or 4.0 a nm²", "abbreviations": {"Cp": "cyclopentadienyl, C5H5"}, "face": "CoSi₂(111)", "about": "Part of a network of reactions for the thermal atomic layer deposition of CoSi2 on itself. The slab was cut from the crystal at rev-vdW-DF2's lattice (a = 5.349 Å), and is 10.7 Å thick, with its lowest 50% of atoms held and Si outermost. In rev-vdW-DF2 it had the lowest surface energy of 18 endings of 9 low-index faces that aren't polar, each in its smallest cell, at chemical potentials midway between those of the film's equilibria with its two neighbouring solids. In rev-vdW-DF2's tests of this slab with Cl, CO and an adatom, a finer k-mesh than the energies' moved an energy of adsorption by up to 0.02 eV (1.6%), a wider cell (where the site was the same) by 0.01 eV (1.2%), and more held layers by 0.09 eV (7.5%), where the percentages are of those energies' mean size.", "method": "Plane-wave PAW DFT in our DFT code. rev-vdW-DF2 made the structures and vibrations, from starts that learned potentials proposed, and r²SCAN+rVV10, optB88-vdW and RPBE are single points on those structures. optB88-vdW is close kin to rev-vdW-DF2, so their agreement shows little. RPBE has no dispersion, so it binds large fragments too weakly, to the slab and to each other. A star marks what is adsorbed. Energies are electronic, with no zero-point energy unless they say so. PET-MAD ran with D3 dispersion. The slab is Co48Si96, with its lowest 72 atoms held, in a cell of 1.49 nm² by 30 Å, with a dipole correction. Its k-mesh is 2×2 shifted for structures and 3×3 shifted for energies, which are extrapolated from a Gaussian smearing of 0.2 eV. Each energy had a search for lower electronic states. rev-vdW-DF2's also tested for a magnet, and the other methods have spin only where it found one. In a bond or a structure the slab's atoms are marked (s) and the layer's (l), and z is from the slab's highest atom under the layer alone. Atoms count as bonded within 1.22 times the sum of their covalent radii plus 0.1 Å, and hollows of different stacking aren't told apart. Wavenumbers are with the slab held still, so by the reduced mass the stretch of a bond to one of its atoms is too low, by up to about half where that atom is much the lighter. The layer is held still too, so the stretch of a heavy atom's bond to one of its light atoms can be several times too low. The layer's copies are spectators, and whatever the equation names is added to them. Every structure has that same count, which stay whole on the slab but are arranged anew, and its energy is taken against the layer alone, as its own search arranged it, which needn't be the lowest way. What is added can squeeze the spectators into the rest of a small cell, which can cost more than on a wide face at this coverage. Only a metal atom that is added, bare or in a complex, may bond to spectators, and not if one of its ligands is their like. Any other bond to one counts as another species, and so as another step. Whether such a layer would form, or last at a process's temperature, isn't tested here.", "the_layer_alone_in_rev-vdW-DF2": {"copies_by_their_bonds": {"C to 1 Si": 3, "C to 1 Co; C to 1 Si (×2)": 1, "C to 1 Co; C to 1 Co and 1 Si; C to 1 Si": 1, "C to 1 Co and 1 Si (×4); C to 1 Si": 1}}, "known_errors": ["Against 9 binding energies of H, O and small molecules on Ru, Rh and Ir, derived from measurements, the mean absolute error was 0.33 eV (29% of the mean size) in rev-vdW-DF2, 0.49 (43%) in r²SCAN+rVV10, 0.33 (29%) in optB88-vdW and 0.29 (25%) in RPBE. In rev-vdW-DF2, all of them were too strong. RPBE's error is mostly that of NH₃ and two alkanes, which it binds too weakly or not at all. In rev-vdW-DF2, 7 differences between them of over 0.2 eV (0.61 on average) were 25% off, and 100% had the right sign. So rev-vdW-DF2 missed our pass mark (0.2 eV and 25%, with differences under 50% off and 85% right in sign). Trends between faces are barely tested. No measured case had a halogen, a precursor or a large ligand, or was on Mo or a compound.", "That check is of clean faces. Among spectators only two values were checked, water's binding among O on Ru and CO's barrier to burning among O on Rh (with 0.44 of a layer, against the measured 0.5), and the mean absolute error was 0.18 eV (20% of the mean size) in rev-vdW-DF2, 0.33 (37%) in r²SCAN+rVV10, 0.18 (21%) in optB88-vdW and 0.27 (30%) in RPBE. These are too few for a pass.", "A lower arrangement may exist. A fragment that is no step's reactant has seldom had such a start.", "Of 161 random states and tops on covered faces, a search twice as long from another seed found one lower by over 0.1 eV for 29 (18%), by 1.12 eV at most, and only a higher one for 25. It found one for 1 of the 2 that had none.", "In 14 random cases with no spin in the narrower cells, VASP's r²SCAN+rVV10 gave the saddles' heights over their two ends within 0.008 eV of this program's on average (1.0% of their mean size), and 0.04 eV at worst."], "search": "The learned potential PET-MAD relaxed 68 starts, and then 48 changes to the lowest. Some were set aside, as it bonded to a spectator (6 starts); a spectator rose out of contact with the slab (4 starts); a spectator broke up (3 starts). Another learned potential relaxed the lowest again. DFT relaxed 4 of the proposed structures.", "reaction": "CH4(g) + SiH4(g) → SiH2CH3* + 1.5 H2(g)", "its_energy_eV": {"covered": {"rev-vdW-DF2": 0.29, "r²SCAN+rVV10": 0.07, "optB88-vdW": 0.37, "RPBE": 1.6, "range": "1.53 eV, 263% of their mean size (0.30 eV without RPBE)", "signs": "agree"}, "clean": {"rev-vdW-DF2": -0.63, "r²SCAN+rVV10": -0.75, "optB88-vdW": -0.58, "RPBE": 0.01}}, "rise_from_the_clean_face_eV": {"rev-vdW-DF2": 0.92, "r²SCAN+rVV10": 0.82, "optB88-vdW": 0.95, "RPBE": 1.59, "range": "0.77 eV, 72% of their mean size (0.13 eV without RPBE)", "signs": "agree"}, "in_rev-vdW-DF2": {"bonded": "Si to 1 Co and 2 Si; H to 1 Si", "bonded_on_the_clean_face": "Si to 1 Co and 1 Si", "bonds_to_the_slab_Å": {"Si5–Co(s)": [2.27], "Si5–Si(s)": [2.53, 2.8], "H7–Si(s)": [1.76]}, "own_bonds_Å": {"C1–H2": 1.1, "C1–H3": 1.1, "C1–H4": 1.09, "C1–Si5": 1.9, "Si5–H6": 1.5, "Si5–H7": 1.65}, "bader_charge_e": -0.15, "bader_charges_e": {"C1": -0.69, "H2": 0.01, "H3": 0.02, "H4": 0.03, "Si5": 1.8, "H6": -0.64, "H7": -0.68}, "work_function_eV": {"the_layer_alone": 4.06, "with_it": 4.0}, "wavenumbers_cm-1": "138 157 192 237 246 272 513 655 678 724 849 895 1014 1227 1397 1411 1425 2147 2934 2996 3079", "to_the_nearest_spectators_Å": ["H7–H(l) 1.83", "H7–H(l) 2.13", "H7–H(l) 2.31"], "structure_Å": "C1 0.00 0.00 3.10; H2 -0.95 0.48 3.39; H3 0.20 -0.79 3.84; H4 0.81 0.73 3.15; Si5 -0.25 -0.89 1.44; H6 -1.28 -1.89 1.86; H7 1.04 -1.92 1.48; Co(s) -0.18 -0.39 -0.77; Si(s) -2.36 -0.51 -0.37; Si(s) 1.05 -2.26 -0.25; H(l) 0.34 -3.56 1.85; H(l) 2.67 -1.46 2.79; H(l) 2.11 -3.75 2.40"}, "notes": ["Some of the clean face's values are from a cell of another width."], "run_times": ["a search for a fragment's layers with the learned potential PET-MAD (244 atoms): 6,794 s on 16 vCPUs (AMD EPYC).", "anneals by molecular dynamics, and relaxations with a learned potential, and not DFT (204 atoms): 115 s on one shared H100.", "relaxations with a learned potential, and not DFT, 2 runs (204 to 211 atoms): 3 to 4 s each on one shared H100.", "rev-vdW-DF2 relaxation of a slab in our DFT code, 8 runs (204 to 211 atoms): 220 to 1,161 s each on 16 vCPUs (AMD EPYC, Intel Xeon).", "rev-vdW-DF2 single point on a slab in our DFT code, with a search for lower electronic states, 3 runs (204 to 211 atoms): 369 to 1,031 s each on 32 vCPUs (AMD EPYC, Intel Xeon).", "a search for a fragment's poses with the learned potential PET-MAD (151 atoms): 212 s on 16 vCPUs (AMD EPYC).", "a search for a fragment's poses among spectators with the learned potential PET-MAD (211 atoms): 2,630 s on 16 vCPUs (Intel Xeon).", "r²SCAN+rVV10 single point on a slab in our DFT code, with a search for lower electronic states, 2 runs (204 to 211 atoms): 197 to 269 s each on 32 vCPUs (AMD EPYC).", "optB88-vdW single point on a slab in our DFT code, with a search for lower electronic states, 2 runs (204 to 211 atoms): 70 to 91 s each on 32 vCPUs (AMD EPYC, Intel Xeon).", "RPBE single point on a slab in our DFT code, with a search for lower electronic states, 2 runs (204 to 211 atoms): 59 to 135 s each on 32 vCPUs (AMD EPYC, Intel Xeon).", "rev-vdW-DF2 single point on a slab in our DFT code, with a search for lower electronic states (204 atoms): 80 s on 16 vCPUs (AMD EPYC).", "rev-vdW-DF2 force constants of an adsorbate by finite differences in our DFT code, 2 runs (211 atoms): 992 to 1,324 s each on 16 vCPUs (Intel Xeon)."]}